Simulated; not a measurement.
{"formula": "Ti0.25Cr0.75Rh3", "space_group": "Pm-3m", "property": "random alloy", "of": {"alloy": "Ti1-xCrxRh3", "x": 0.75}, "method": {"name": "r²SCAN on a special quasirandom cell of 64 atoms, at 0 K and without the entropy of mixing", "program": "The DFT code, and icet 4.0 for the arrangement", "known_error": "We have no test on such alloys, and in our tests on eight alloys of two metals, the mixing energy missed the measured or fitted one by 17 meV per atom on average, and by 48 in Cu–Au."}, "notes": ["Those differ slightly, which adds to the error of any difference between the runs, and can by itself fail a check.", "In our tests on metals, r²SCAN made strong magnets' moments 14% too large on average, and gave moments to many that have no magnetic order, which can also shift a mixing energy.", "The cell holds only 4 Ti atoms, so it is a rough stand-in for a random alloy.", "The distances are means over each shared site's 12 nearest atoms.", "Our list of phases has no other structure of this formula, so none was compared.", "r²SCAN puts the magnetic metals Cr, Fe and Co too low in energy beside many of their compounds, so one that has been made can seem unstable, most of all where that element is among its competing phases. In our tests, the formation energies of CoSb, Co₂P, Zr₂Co, HfCo₂, FeGe, FeSi and Cr₃Si lay about 0.1 to 0.2 eV per atom above measured ones, but those of Pt's alloys with Cr or Fe (CrPt₃, FePt, FePt₃ and Fe₃Pt) lay about as far below."], "structure": {"cell": {"a": 3.797}, "sites": [[{"Ti": 0.25, "Cr": 0.75}, "1a", 0, 0, 0], ["Rh", "3c", 0, 0.5, 0.5]], "relaxed_in": "r²SCAN", "starting_structure": "one between the relaxed TiRh3 and CrRh3, both begun in the structure of TiRh3, which is a measured one from the Crystallography Open Database"}, "values": {"mixing_energy_meV_per_atom": 11.9, "interaction_parameter_eV_per_shared_site": 0.254, "formation_energy_eV_per_atom": -0.272, "net_spin_moment_μB_per_atom": null, "mean_sizes_of_spin_moments_in_atomic_spheres_μB": {"Cr": 2.82, "Ti": 0.25}, "density_g_per_cm3": 10.91, "volume_Å3_per_atom": 13.68, "volume_above_vegards_law_percent": 0.3, "mean_nearest_neighbour_distances_Å": {"Ti–Rh": 2.69, "Cr–Rh": 2.68}}, "ground_state": {"method": "r²SCAN", "program": "dft", "energy_above_hull_meV_per_atom": 12}, "notes_on_the_results": {"notes": ["The mixing energy takes the end members on their usual meshes, and would be 11.0 meV per atom with them on the cell's own k-points. In our tests on small cells of metals, the k-points left errors of up to 4 meV per atom in the mixing energy.", "The cell's spins were started in the antiferromagnetic order that was found for CrRh3. No other start was tried, so a lower state may exist, and a real alloy's spins may be disordered. The mixing energy is taken from each end member's own lowest state, which for TiRh3 has no moments.", "The cell's net moment of 0.05 μB per atom doesn't count as a value, since it depends on how this one arrangement shares the atoms between the two directions of spin.", "The structure is the supercell's average, in TiRh3's symmetry, and the atoms lie up to 0.01 Å from its sites. A learned potential took the relaxation's first steps, and DFT finished it.", "The formation energy is relative to antiferromagnetic bcc Cr, ω-Ti (lower in r²SCAN than its usual form) and fcc Rh."]}, "run_times": {"this_property": ["r²SCAN single point, 27 runs: from 4 s (4 atoms, 256 k-points, spin-polarised) to 23 s (8 atoms, 432 k-points, spin-polarised, light settings) on 4 vCPUs (AMD EPYC), summing to 3.9 min.", "r²SCAN single point (64 atoms, 5×5×5 k-mesh, spin-polarised): 10 min on 16 vCPUs (AMD EPYC).", "r²SCAN relaxation, 3 runs (4 atoms): from 5 s (686 k-points, 5 steps) to 12 s (3,456 k-points, 4 steps) on 4 vCPUs (AMD EPYC), summing to 27 s.", "r²SCAN relaxation, 2 runs (spin-polarised, 5 steps): 9 s (4 atoms, 4,000 k-points) and 8.8 min (64 atoms, 60 k-points) on 16 vCPUs (AMD EPYC).", "r²SCAN single point with band energies (4 atoms, 864 k-points, bands at 140 k-points): 5 s on 4 vCPUs (AMD EPYC).", "r²SCAN single point with band energies (8 atoms, 2,000 k-points, bands at 72 k-points, spin-polarised): 13 s on 16 vCPUs (AMD EPYC).", "The learned potential PET-OMat, first guess at the structure, which DFT may not use (4 atoms): 13 s on 4 vCPUs (AMD EPYC).", "r²SCAN single point, 2 runs (4 atoms, spin-polarised): 5 s (256 k-points) and 6 s (9×9×9 k-mesh, light settings) on 4 vCPUs (AMD EPYC).", "The learned potential PET-OMat, relaxations of the shaken end members, with the choice of their supercell (64 atoms): 24 s on 4 vCPUs (AMD EPYC).", "icet and the learned potential PET-OMat, search for a special quasirandom structure, and its relaxation to start DFT from (64 atoms): 19 s on 4 vCPUs (AMD EPYC).", "Together these used 5.6 vCPU-hours.", "Its runs, timed or not, include those on its pure end members."]}}